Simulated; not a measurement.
{"step": "CH3CH(CH3)NC(CH3)NC(CH2)CH2* → CH3CH(CH2)NC(CH3)NC(CH2)CH2* + H*", "face": "Cu(111)", "about": "Part of a network of reactions for the thermal atomic layer deposition of Cu on itself. The slab was cut from the crystal at rev-vdW-DF2's lattice (a = 3.608 Å), and is 6.2 Å thick, with its lowest 50% of atoms held. In rev-vdW-DF2's tests of this slab with Cl, CO and an adatom, a finer k-mesh than the energies' moved an energy of adsorption by up to 0.02 eV (1.4%), a wider cell (where the site was the same) by 0.03 eV (2.2%), and more held layers by 0.04 eV (3.0%), where the percentages are of those energies' mean size.", "method": "Plane-wave PAW DFT in our DFT code. rev-vdW-DF2 made the structures and vibrations, from starts that learned potentials proposed, and r²SCAN+rVV10, optB88-vdW and RPBE are single points on those structures. optB88-vdW is close kin to rev-vdW-DF2, so their agreement shows little, and RPBE has no dispersion, so it binds large fragments too weakly. A star marks what is adsorbed. Each fragment is alone in its cell on a clean face, where a film that grows is crowded and rough. Energies are electronic, with no zero-point energy unless they say so. The slab is Cu100, with its lowest 50 atoms held, in a cell of 1.41 nm² by 25 Å, with a dipole correction. Its k-mesh is 2×2 shifted for structures and 3×3 shifted for energies, which are extrapolated from a Gaussian smearing of 0.2 eV. Each energy had a search for lower electronic states. rev-vdW-DF2's also tested for a magnet, and the other methods have spin only where it found one. Wavenumbers are with the slab held still, so by the reduced mass the stretch of a bond to one of its atoms is too low, by up to about half where that atom is much the lighter. Reactants and products are each at their lowest found, and apart, from runs that aren't among those timed here. Atoms count as bonded within 1.22 times the sum of their covalent radii plus 0.1 Å, and hollows of different stacking aren't told apart.", "search": "The learned potential PET-MAD began 18 scans and 40 guesses with the bonds half made, and refined the lowest, which it also tried at 24 other places. Another learned potential climbed from 32 copies of the lowest tops. DFT tried 2 of the lowest paths, and a lower one may exist. Moves between sites and conformers are taken to be faster than the step. One calculator jumped between all these structures, which is the likely cause of any warning on its trajectory's energy.", "known_errors": ["Against 15 barriers of small molecules on Ru, Rh, Ir and NiAl, derived from measurements (three are those of functionals that match molecular beams, one of them RPBE), the mean absolute error was 0.41 eV (46% of the mean size) in rev-vdW-DF2, 0.50 (55%) in r²SCAN+rVV10, 0.35 (39%) in optB88-vdW and 0.16 (18%) in RPBE. On average rev-vdW-DF2 put the 7 from the gas 0.56 eV (77%) too low, the 5 splittings on the surface 0.29 eV (31%) too low and the 3 recombinations 0.28 eV (22%) too high. In rev-vdW-DF2, 29 differences between them of over 0.2 eV (0.87 on average) were 58% off, and 86% had the right sign. So rev-vdW-DF2 missed our pass mark (0.2 eV and 25%, with differences under 50% off and 85% right in sign). RPBE met it. Trends between faces are barely tested. No measured case had a halogen, a precursor or a large ligand, or was on Mo or a silicide.", "A random 162 steps were searched again on PET-MAD alone, about three times as hard and from another seed. In rev-vdW-DF2 its top was over 0.1 eV lower (about 14% of a typical barrier) in 24, and that much higher in 11. Only 10 of the lower ones were converged saddles that lead to the products, and those were at most 0.5 eV lower.", "As a test of the program alone, VASP made r²SCAN+rVV10 single points on the same structures for 1099 steps of smaller fragments without spin. Its barriers differed from our DFT code's by a mean 0.004 eV (0.6% of their mean size), and by at most 0.03."], "outcome": "The top is a saddle that was converged on DFT's forces, with a negative curvature along its mode. DFT relaxations from its two sides gave the structures before and after it. Those could stop at 0.05 eV/Å, so either may be a shelf and no true minimum.", "top_above_the_reactants_eV": {"rev-vdW-DF2": 1.42, "r²SCAN+rVV10": 1.43, "optB88-vdW": 1.49, "RPBE": 1.55, "range": "0.13 eV, 9% of their mean size (0.07 eV without RPBE)"}, "reaction_energy_eV": {"rev-vdW-DF2": 0.74, "r²SCAN+rVV10": 0.64, "optB88-vdW": 0.79, "RPBE": 0.87, "range": "0.23 eV, 30% of their mean size (0.15 eV without RPBE)", "signs": "agree"}, "rates": {"about": "By transition-state theory, at kT/h over the highest in free energy of the top and the two sides, with no tunnelling, diffusion or count of equivalent paths. Where two fragments meet, a constant is per site, and is to be multiplied by both coverages. The adsorbate's atoms vibrate harmonically on a rigid slab, with imaginary modes and those under 50 cm⁻¹ raised to that, which understates the entropy of what is loosely bound.", "°C": [200, 300, 400], "forward": {"rev-vdW-DF2_zero_point_change_to_the_top_eV": -0.19, "rev-vdW-DF2_prefactor_over_the_top_at_300_°C_per_s": "2.8e+12", "log10_rate_constant_per_s": {"rev-vdW-DF2": [-0.8, 1.6, 3.2], "r²SCAN+rVV10": [-0.8, 1.5, 3.2], "optB88-vdW": [-1.5, 1.0, 2.7], "RPBE": [-2.1, 0.5, 2.3], "range": [1.3, 1.1, 0.9], "range_without_RPBE": [0.7, 0.6, 0.5]}}, "backward": {"rev-vdW-DF2_zero_point_change_to_the_top_eV": -0.04, "rev-vdW-DF2_prefactor_over_the_top_at_300_°C_per_s": "7.9e+12", "log10_rate_constant_per_s": {"rev-vdW-DF2": [6.0, 7.2, 8.1], "r²SCAN+rVV10": [4.8, 6.3, 7.3], "optB88-vdW": [5.8, 7.1, 8.0], "RPBE": [6.1, 7.3, 8.2], "range": [1.3, 1.0, 0.9], "range_without_RPBE": [1.2, 0.9, 0.8]}}}, "in_rev-vdW-DF2": {"apart": {"CH3CH(CH3)NC(CH3)NC(CH2)CH2*": "C to 1 Cu (×3); N to 2 Cu; N to 1 Cu", "CH3CH(CH2)NC(CH3)NC(CH2)CH2*": "C to 1 Cu (×3); N to 1 Cu (×2)", "H*": "H to 3 Cu"}, "along_the_path": {"before": {"eV_against_the_top_on_the_structures_mesh": -1.38, "parting_C21–H24_Å": 1.11, "bonded": "C to 1 Cu (×3); N to 1 Cu (×2)"}, "top": {"eV_against_the_top_on_the_structures_mesh": 0.0, "parting_C21–H24_Å": 1.82, "bonded": "C to 1 Cu (×3); N to 1 Cu (×2); H to 2 Cu"}, "after": {"eV_against_the_top_on_the_structures_mesh": -0.46, "parting_C21–H24_Å": 3.02, "bonded": "C to 1 Cu (×3); N to 1 Cu (×2); C to 2 Cu; H to 3 Cu"}}, "at_the_top": {"bonds_to_the_slab_Å": {"C1–Cu(s)": [2.17], "C5–Cu(s)": [2.08], "N8–Cu(s)": [1.94], "N14–Cu(s)": [2.0], "C21–Cu(s)": [2.17], "H24–Cu(s)": [1.62, 1.81]}, "own_bonds_Å": {"C1–C4": 1.41, "C4–C5": 1.44, "C4–N8": 1.41, "N8–C9": 1.34, "C9–C10": 1.51, "C9–N14": 1.33, "N14–C15": 1.47, "C15–C17": 1.53, "C15–C21": 1.52}, "bader_charge_e": -0.88, "bader_charges_e": {"C1": -0.16, "C4": 0.33, "C5": -0.17, "N8": -1.18, "C9": 1.05, "C10": 0.02, "N14": -1.11, "C15": 0.36, "C17": 0.01, "C21": -0.16}, "work_function_eV": {"clean": 5.04, "with_it": 3.97}, "d_band_centre_of_the_bonded_atoms_when_clean_eV": -2.45, "largest_move_of_a_slab_atom_Å": 0.19, "wavenumbers_cm-1": "754i 58 79 95 101 116 147 161 164 209 231 260 264 282 312 336 396 424 477 500 528 543 552 583 646 684 725 738 774 817 826 873 905 929 952 964 987 1002 1020 1036 1080 1122 1154 1245 1257 1283 1299 1318 1346 1351 1395 1408 1410 1415 1428 1431 1439 1442 1478 2862 2878 2951 2961 2973 2998 3011 3013 3025 3032 3045 3077 3115", "structure_Å": "C1 0.00 0.00 2.30; H2 0.01 -1.02 2.68; H3 0.89 0.60 2.49; C4 -1.23 0.67 2.16; C5 -2.51 0.00 2.14; H6 -2.52 -1.02 2.54; H7 -3.35 0.61 2.48; N8 -1.24 2.04 1.84; C9 -0.89 3.05 2.64; C10 -0.86 2.82 4.14; H11 -0.87 1.75 4.36; H12 0.03 3.27 4.60; H13 -1.75 3.27 4.61; N14 -0.66 4.24 2.09; C15 -0.57 5.44 2.93; H16 -1.05 5.23 3.91; C17 0.88 5.84 3.21; H18 0.92 6.72 3.86; H19 1.43 5.01 3.68; H20 1.41 6.08 2.27; C21 -1.41 6.57 2.34; H22 -2.48 6.35 2.38; H23 -1.22 7.54 2.81; H24 -0.32 7.21 1.02; Cu(s) -0.20 -0.12 0.14; Cu(s) -2.87 -0.12 0.10; Cu(s) -1.59 2.22 -0.05; Cu(s) -0.26 4.38 0.14; Cu(s) -1.57 6.62 0.18; Cu(s) 1.03 6.60 -0.02"}}, "notes": ["Whatever has over nine atoms other than H is in a wider cell than the rest. Each energy is taken against its own cell's clean slab."], "run_times": ["a search for a fragment's poses with the learned potential PET-MAD (124 atoms): 1,663 s on 16 vCPUs (AMD EPYC).", "a search for a step's saddles with the learned potential PET-MAD (124 atoms): 1,650 s on 16 vCPUs (Intel Xeon).", "rev-vdW-DF2 search for a saddle and its ends in our DFT code, with the learned potential PET-MAD choosing the steps (124 atoms): 2,674 s on 16 vCPUs (Intel Xeon).", "rev-vdW-DF2 relaxation of a slab in our DFT code (100 atoms): 52 s on 16 vCPUs (AMD EPYC).", "rev-vdW-DF2 single point on a slab in our DFT code, with a search for lower electronic states, 3 runs (100 to 124 atoms): 39 to 812 s each on 16 vCPUs (AMD EPYC, Intel Xeon).", "r²SCAN+rVV10 single point on a slab in our DFT code, with a search for lower electronic states, 2 runs (100 to 124 atoms): 264 to 384 s each on 16 vCPUs (AMD EPYC).", "optB88-vdW single point on a slab in our DFT code, with a search for lower electronic states, 2 runs (100 to 124 atoms): 159 to 194 s each on 16 vCPUs (Intel Xeon).", "RPBE single point on a slab in our DFT code, with a search for lower electronic states, 2 runs (100 to 124 atoms): 118 to 132 s each on 16 vCPUs (AMD EPYC, Intel Xeon).", "searches for saddles and their ends with a learned potential, and not DFT (124 atoms): 26 s on one shared H100.", "rev-vdW-DF2 force constants of an adsorbate by finite differences in our DFT code, 4 runs (124 atoms): 1,482 to 2,123 s each on 16 vCPUs (AMD EPYC)."]}